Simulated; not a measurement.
{"formula": "CaPtO3", "space_group": "Pnma", "property": "phonon spectrum", "method": {"name": "harmonic phonons by finite displacements in r²SCAN", "program": "The DFT code for the forces and phonopy 4.13 for the interpolation, with our own scripts for the force constants and sums", "known_error": "In our tests of r²SCAN on insulators without moments, the highest optical frequency at Γ, without any longitudinal shift, was typically 1.3% from the measured one (91 crystals) and the entropy at 298 K 1.2% (62), with nine in ten within about 6 and 4%, but one soft polar mode was 30% too low."}, "notes": ["The force constants are from frozen waves at 8 distinct wavevectors, on a superlattice that is at least 10 Å across.", "The LO–TO splitting is from Born charges and ε∞ found by perturbation theory with r²SCAN.", "The optical frequencies at Γ are without the shift of the longitudinal modes.", "The sums over the modes are given whether or not the crystal survives to each temperature, and leave out anharmonicity and thermal expansion.", "An instability between the calculated wavevectors could be missed, as could a weak one to a uniform strain.", "The Debye temperature is that of a Debye spectrum with the same mean frequency, and can lie far from the usual one, which rests on the sound waves.", "The dispersion's lines are in the reciprocal axes of the conventional cell, and run from Γ up to the wave that doubles the primitive cell. A point with * is interpolated, which is least sure for the lowest branches, and can make a real mode imaginary. At ζ = 0 the longitudinal modes have their shift for that direction.", "Wavevectors q are in the reciprocal axes of the conventional cell.", "The values leave out spin–orbit coupling."], "caution": "The crystal's structure or ground state is in some doubt; see the notes after the results.", "values": {"has_imaginary_modes": false, "highest_frequency_cm-1": 656, "optical_frequencies_at_gamma_cm-1": [86, 117, 134, 139, 141, 149, 152, 169, 170, 182, 184, 189, 197, 200, 202, 210, 214, 220, 224, 227, 228, 236, 250, 255, 259, 261, 273, 291, 302, 328, 376, 381, 412, 434, 439, 457, 470, 470, 496, 521, 522, 526, 529, 546, 547, 559, 570, 575, 584, 585, 587, 618, 619, 622, 624, 639, 643], "highest_longitudinal_frequency_at_gamma_cm-1": 656, "frequencies_at_zone_boundary_cm-1": {"q = (0, 1/2, 0)": [55, 55, 68, 68, 124, 124, 141, 141, 167, 167, 177, 177, 181, 181, 184, 184, 195, 195, 204, 204, 208, 208, 240, 240, 255, 255, 266, 266, 278, 278, 289, 289, 359, 359, 395, 395, 435, 435, 477, 477, 492, 492, 495, 495, 534, 534, 534, 534, 567, 567, 579, 579, 620, 620, 620, 620, 626, 626, 641, 641], "q = (0, 0, 1/2)": [68, 68, 103, 103, 132, 132, 134, 134, 144, 144, 151, 151, 175, 175, 202, 202, 206, 206, 209, 209, 215, 215, 228, 228, 242, 242, 259, 259, 262, 262, 289, 289, 353, 353, 401, 401, 453, 453, 471, 471, 493, 493, 509, 509, 517, 517, 548, 548, 583, 583, 596, 596, 604, 604, 610, 610, 621, 621, 641, 641], "q = (1/2, 0, 0)": [85, 85, 98, 98, 115, 115, 138, 138, 146, 146, 163, 163, 179, 179, 198, 198, 202, 202, 203, 203, 208, 208, 215, 215, 245, 245, 252, 252, 270, 270, 285, 285, 373, 373, 409, 409, 458, 458, 465, 465, 497, 497, 498, 498, 519, 519, 538, 538, 583, 583, 596, 596, 606, 606, 609, 609, 626, 626, 641, 641], "q = (1/2, 0, 1/2)": [98, 98, 98, 98, 120, 120, 135, 135, 139, 139, 152, 152, 155, 155, 177, 177, 187, 187, 189, 189, 192, 192, 223, 223, 251, 251, 276, 276, 281, 281, 302, 302, 377, 377, 404, 404, 439, 439, 457, 457, 489, 489, 525, 525, 527, 527, 553, 553, 565, 565, 578, 578, 585, 585, 620, 620, 628, 628, 641, 641], "q = (1/2, 1/2, 0)": [101, 101, 101, 101, 124, 124, 124, 124, 150, 150, 150, 150, 181, 181, 181, 181, 217, 217, 217, 217, 218, 218, 218, 218, 246, 246, 246, 246, 274, 274, 274, 274, 389, 389, 389, 389, 470, 470, 470, 470, 498, 498, 498, 498, 514, 514, 514, 514, 599, 599, 599, 599, 611, 611, 611, 611, 633, 633, 633, 633], "q = (0, 1/2, 1/2)": [106, 106, 115, 115, 123, 123, 132, 132, 136, 136, 140, 140, 182, 182, 187, 187, 206, 206, 213, 213, 223, 223, 228, 228, 252, 252, 254, 254, 259, 259, 280, 280, 364, 364, 394, 394, 464, 464, 476, 476, 494, 494, 498, 498, 519, 519, 526, 526, 597, 597, 603, 603, 610, 610, 610, 610, 630, 630, 631, 631], "q = (1/2, 1/2, 1/2)": [107, 107, 107, 107, 126, 126, 126, 126, 142, 142, 142, 142, 161, 161, 161, 161, 180, 180, 180, 180, 225, 225, 225, 225, 269, 269, 269, 269, 284, 284, 284, 284, 387, 387, 387, 387, 449, 449, 449, 449, 500, 500, 500, 500, 536, 536, 536, 536, 571, 571, 571, 571, 621, 621, 621, 621, 632, 632, 632, 632]}, "dispersion_cm-1": {"(ζ, 0, 0)": {"ζ = 0": [0, 0, 0, 86, 117, 134, 140, 141, 149, 152, 169, 170, 182, 184, 189, 197, 200, 202, 210, 217, 220, 224, 227, 228, 236, 250, 255, 259, 266, 273, 293, 302, 328, 376, 393, 412, 434, 439, 457, 470, 470, 496, 521, 522, 529, 533, 546, 552, 559, 570, 575, 584, 585, 618, 619, 622, 624, 639, 643, 649], "ζ = 1/4*": [44, 54, 88, 97, 116, 121, 128, 146, 148, 149, 152, 179, 179, 183, 192, 196, 199, 202, 205, 211, 214, 214, 219, 221, 243, 248, 258, 269, 269, 278, 279, 283, 350, 380, 398, 413, 441, 445, 459, 476, 477, 503, 504, 518, 526, 530, 538, 545, 572, 579, 584, 585, 586, 616, 617, 618, 621, 640, 642, 642], "ζ = 1/2": [85, 85, 98, 98, 115, 115, 138, 138, 146, 146, 163, 163, 179, 179, 198, 198, 202, 202, 203, 203, 208, 208, 215, 215, 245, 245, 252, 252, 270, 270, 285, 285, 373, 373, 409, 409, 458, 458, 465, 465, 497, 497, 498, 498, 519, 519, 538, 538, 583, 583, 596, 596, 606, 606, 609, 609, 626, 626, 641, 641]}, "(0, ζ, 0)": {"ζ = 0": [0, 0, 0, 86, 117, 134, 139, 141, 149, 152, 169, 170, 182, 189, 196, 197, 200, 210, 212, 214, 220, 224, 228, 236, 247, 250, 255, 259, 261, 273, 291, 302, 328, 376, 381, 412, 434, 439, 457, 470, 470, 496, 521, 523, 526, 529, 546, 547, 559, 570, 575, 584, 587, 618, 619, 622, 624, 639, 643, 656], "ζ = 1/4*": [26, 34, 68, 79, 100, 132, 148, 151, 152, 158, 166, 178, 178, 180, 191, 196, 202, 205, 207, 210, 211, 215, 226, 243, 251, 252, 264, 264, 268, 276, 287, 298, 338, 375, 381, 408, 434, 437, 463, 472, 476, 492, 517, 518, 526, 527, 541, 542, 562, 573, 573, 585, 598, 619, 620, 622, 624, 638, 641, 650], "ζ = 1/2": [55, 55, 68, 68, 124, 124, 141, 141, 167, 167, 177, 177, 181, 181, 184, 184, 195, 195, 204, 204, 208, 208, 240, 240, 255, 255, 266, 266, 278, 278, 289, 289, 359, 359, 395, 395, 435, 435, 477, 477, 492, 492, 495, 495, 534, 534, 534, 534, 567, 567, 579, 579, 620, 620, 620, 620, 626, 626, 641, 641]}, "(0, 0, ζ)": {"ζ = 0": [0, 0, 0, 86, 117, 134, 139, 141, 149, 152, 169, 170, 182, 184, 189, 197, 202, 202, 210, 214, 223, 227, 228, 236, 245, 250, 255, 259, 261, 273, 291, 303, 328, 376, 381, 416, 434, 439, 457, 470, 470, 496, 521, 522, 526, 529, 547, 554, 559, 570, 584, 585, 587, 618, 619, 622, 624, 637, 639, 643], "ζ = 1/4*": [36, 57, 83, 91, 113, 131, 136, 138, 142, 145, 169, 171, 178, 178, 182, 197, 203, 209, 211, 216, 218, 218, 225, 242, 246, 247, 250, 262, 271, 271, 283, 290, 338, 367, 390, 411, 440, 443, 458, 476, 481, 502, 509, 513, 529, 533, 542, 551, 577, 577, 584, 584, 588, 615, 618, 619, 621, 631, 640, 642], "ζ = 1/2": [68, 68, 103, 103, 132, 132, 134, 134, 144, 144, 151, 151, 175, 175, 202, 202, 206, 206, 209, 209, 215, 215, 228, 228, 242, 242, 259, 259, 262, 262, 289, 289, 353, 353, 401, 401, 453, 453, 471, 471, 493, 493, 509, 509, 517, 517, 548, 548, 583, 583, 596, 596, 604, 604, 610, 610, 621, 621, 641, 641]}}, "density_of_states": {"bin_width_cm-1": 40, "percent_of_modes": [0, 2, 6, 11, 11, 10, 10, 3, 1, 5, 2, 6, 7, 6, 8, 10, 2]}, "mean_frequency_cm-1": 347, "mean_frequency_by_element_cm-1": {"Ca": 235, "Pt": 186, "O": 438}, "debye_temperature_of_the_mean_frequency_K": 666, "widest_gap_cm-1": 25, "branch_groups": [{"branches": 32, "range_cm-1": [0, 303], "kinetic_energy_percent": {"Pt": 35, "Ca": 33, "O": 32}}, {"branches": 4, "range_cm-1": [328, 416], "kinetic_energy_percent": {"O": 80, "Ca": 18}}, {"branches": 24, "range_cm-1": [434, 656], "kinetic_energy_percent": {"O": 94}}], "zero_point_energy_meV_per_atom": 64.5, "vibrational_free_energy_meV_per_atom": {"50 K": 64, "100 K": 63, "200 K": 54, "298 K": 38, "600 K": -49, "1000 K": -221}, "vibrational_entropy_J_per_K_mol_atoms": {"50 K": 1.0, "100 K": 4.6, "200 K": 12.6, "298 K": 19.6, "600 K": 34.7, "1000 K": 46.9}, "isochoric_heat_capacity_J_per_K_mol_atoms": {"50 K": 2.7, "100 K": 8.0, "200 K": 15.4, "298 K": 19.3, "600 K": 23.2, "1000 K": 24.3}, "isochoric_specific_heat_at_298_K_J_per_g_K": 0.341, "mean_on_site_force_constant_N_per_m": {"Ca": 150, "Pt": 556, "O": 208}, "rms_displacement_along_one_axis_at_298_K_Å": {"Ca": 0.077, "Pt": 0.051, "O": 0.084}, "rms_displacement_along_one_axis_at_0_K_Å": {"Ca": 0.046, "Pt": 0.025, "O": 0.056}, "rms_displacement_by_axis_at_298_K_Å": {"Ca": {"a": 0.071, "b": 0.082, "c": 0.077}, "Pt": {"a": 0.049, "b": 0.051, "c": 0.053}, "O": {"a": 0.081, "b": 0.089, "c": 0.081}}}, "structure": {"cell": {"a": 5.652, "b": 7.673, "c": 5.333}, "sites": [["Ca", "4c", 0.0703, 0.25, 0.4775], ["Pt", "4a", 0, 0, 0], ["O", "4c", 0.4575, 0.25, 0.6153], ["O", "8d", 0.1957, 0.5566, 0.6876]], "relaxed_in": "r²SCAN", "starting_structure": "a calculated one from the Open Quantum Materials Database"}, "ground_state": {"method": "r²SCAN", "program": "dft", "energy_above_hull_meV_per_atom": 52, "magnetic_order": "none"}, "notes_on_the_results": {"notes": ["The zone's boundary is listed only where a wave doubles the cell. The softest mode there has 69% of its kinetic energy on Pt, 18% on O and 13% on Ca, and moves the atoms mostly along c.", "The remaining notes are on the crystal's structure and ground state.", "The crystal lies 52 meV per atom above another structure of this formula, a measured one (COD 9010961) in space group Cmcm.", "In our tests on compounds of Rh, Ir, Pd, Pt or Au with oxygen or a halogen, so narrow a gap in r²SCAN was typically 45 to 65% narrower than HSE06's, which may itself be too wide."]}, "run_times": {"this_property": ["r²SCAN single point (20 atoms, 128 k-points): 37 s on 4 vCPUs (Intel Xeon).", "r²SCAN single point, 80 runs: from 13 s (20 atoms, 128 k-points) to 80 s (40 atoms, 64 k-points) on 16 vCPUs (Intel Xeon), summing to 57 min.", "r²SCAN DFPT permittivity and Born charges with their ground state (20 atoms, 96 k-points, further k-points of its own for the field's response): 2.3 min on 16 vCPUs (Intel Xeon).", "phonopy, phonon spectrum and thermal properties from given force constants (20 atoms): 5 s on 4 vCPUs (AMD EPYC).", "phonopy, phonon density of states from given force constants (20 atoms): 2 s on 4 vCPUs (AMD EPYC).", "phonopy, phonon dispersion from given force constants (20 atoms): 3 s on 4 vCPUs (AMD EPYC).", "Together these used 16 vCPU-hours."]}}